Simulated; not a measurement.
{"title": "Electromigration barriers: the Si vacancy on RhSi(101)", "crystal": {"formula": "RhSi", "structure": "MnP type", "space group": "Pnma (62)", "r²SCAN conventional cell's edges in Å, and its angles": [5.544, 3.09, 6.379, 90.0, 90.0, 90.0]}, "face": "A bare cut whose top atoms have shifted to the lowest form that was found within its own cell, 0.23 J/m² under the relaxed ideal cut in r²SCAN. The learned potentials PET-MAD and PET-OMat proposed such forms, and DFT relaxed their lowest few. Such a form can have a whole layer shifted, or two atoms exchanged. There was no search for a wider reconstruction or for segregation. It has Rh and Si outermost. The face was chosen before that search, among relaxed ideal cuts. Of this plane's 6 cuts this was the lowest in r²SCAN, at the exact composition. Those cuts are all between whole layers. A face with only part of its top layer wasn't among them, and can be lower.", "method": "Plane-wave PAW DFT, in a periodic slab of 80 atoms, 8.7 Å thick, with its lowest layers held, about 15 Å of vacuum and a dipole correction, at the perfect crystal's lattice at 0 K, with no spin–orbit coupling or zero-point energy. The learned potential PET-MAD proposed the starting structures, and gives none of the values. Structures and vibrations are r²SCAN's, without spin, with 0.25 eV of Gaussian smearing and k-points about 0.25 Å⁻¹ apart. Energies are single points on an interpolated mesh that is twice as fine, extrapolated from 0.15 eV of smearing to none, each with a search for lower electronic and magnetic states at 0.30 Å⁻¹. PBEsol and RPBE take those structures, scaled to their own volumes of the crystal. The smooth cutoff's middle is 450 eV in r²SCAN and 360 eV in the others.", "lab_check": "This method missed its lab check. The main method differed from 11 measured barriers of a metal's own adatom, on faces of Al, Cu, Ir, Rh and W, by 22% on average (9 too high), and gave no value for 1 more. Our limit for passing is 20%. Vacancies, formation energies and compounds' faces are unchecked.", "our_tests": "In r²SCAN, on pure metals, larger slabs moved 47 defects' easiest barriers on average by 5% of their mean size (0.29 eV at most, and 8 by over 10%), their formation energies by 10% (0.22 eV, and 22), and 39 activation energies by 4% (0.28 eV, and 7). Denser k-points moved barriers and activation energies by under 1% on average, and δD's prefactor by up to twofold. Compounds' faces weren't tested so. A search can miss a lower form or route. ", "about": "As this defect travels it carries 1 Si atom the other way. A migration barrier is the highest saddle of the lowest route found on which the defect advances without end, over the lowest form that has the same atoms, which needn't lie on that route. How much it carries depends on its number too, so the activation energy adds its formation energy, with atoms taken from or given to the bulk. That is an effective energy at 300 °C, with the chemical potentials that the bulk's single defects set at the exact composition. δD is its number per area in equilibrium, with its vibrations' entropy, times its diffusion coefficient and an atom's volume, on a terrace with no steps or thermal expansion. Neither δD nor the activation energy is given where it forms for under 0.15 eV in this slab, since a face with so cheap a defect wouldn't stay in this form. Rates are from classical harmonic transition-state theory, with the forms in equilibrium with each other, and are poor for barriers under about 0.15 eV. All methods use r²SCAN's vibrations of all the free atoms, in which any mode under 0.7 THz counts as that, but for a saddle's unstable one. Diffusion is that of a walk on the listed hops. A hop with no prefactor of its own takes that of r²SCAN's limiting one, and a form with no vibrations of its own takes the entropy of r²SCAN's lowest. The walk's count of parallel paths can be threefold off. The temperatures stand for a working chip, an accelerated test and the hottest step in making its wiring, at zero pressure. The current's force isn't calculated here. Lengths are in Å, volumes in Å³, charges in e and moments in μB. Bader charges are rough, and are left out where the program found their basins unstable.", "search": {"about": "The potential tried hops of near atoms of either element into an empty site, and of two in a chain where one alone fell back. The defect had to stay within about 5 Å across, with at most three further misplaced atoms or empty sites, and no deeper than 1.6 Å. It sought no saddle over 7 eV. r²SCAN screened the likely hops by single points, and refined the lowest routes by climbing-image elastic bands.", "on the potential": {"forms": 16, "elastic bands": 35}, "in r²SCAN": {"single points": 10, "relaxations": 3, "elastic bands": 3}}, "supercell": [[6.1796, -8.4515, 0.0], [6.1796, 8.4515, 0.0], [0.0, 0.0, 24.0]], "top layers of the clean face, in r²SCAN": {"Si": {"mean Bader charge": 0.66}}, "forms, with energies over each method's lowest": [{"form": 1, "energy, eV": {"r²SCAN": 0.0, "PBEsol": 0.0, "RPBE": 0.0}, "in r²SCAN": {"parts": [{"part": "Si vacancy", "site's depth under the top": 0.0, "neighbours": {"Si": "1 at 2.48", "Rh": "1 at 2.48, 4 at 2.58"}, "neighbours in the perfect cell": {"Rh": "1 at 2.39, 2 at 2.44, 2 at 2.56", "Si": "1 at 2.62"}, "neighbours' mean Bader charges": {"Si": 0.92, "Rh": -0.76}}], "structure": {"elements, in order": "Si16Rh16Si23Rh24", "positions": [[2.3174, 1.625, 6.7464], [8.497, -2.0532, 7.2223], [6.9521, -3.9378, 8.2845], [0.7725, 0.8356, 8.7605], [5.4072, 1.625, 6.7464], [5.4072, 6.3983, 7.2223], [3.8623, 4.5137, 8.2845], [3.8623, 0.8356, 8.7605], [8.497, 1.625, 6.7464], [2.3174, -2.0532, 7.2223], [6.9521, 4.5137, 8.2845], [6.9521, 0.8356, 8.7605], [5.4072, -6.8265, 6.7464], [5.4072, -2.0532, 7.2223], [3.8623, -3.9378, 8.2845], [10.0419, 0.8356, 8.7605], [8.497, -4.4199, 6.5], [6.9521, -0.2093, 6.5174], [2.3174, 2.6698, 8.9894], [6.9521, -1.571, 9.0068], [5.4072, 4.0316, 6.5], [10.0419, -0.2093, 6.5174], [5.4072, 2.6698, 8.9894], [10.0419, -1.571, 9.0068], [8.497, 4.0316, 6.5], [0.7725, -0.2093, 6.5174], [8.497, 2.6698, 8.9894], [6.9521, 6.8805, 9.0068], [5.4072, -4.4199, 6.5], [3.8623, -0.2093, 6.5174], [5.4072, -5.7817, 8.9894], [3.8623, -1.571, 9.0068], [8.4844, -2.0248, 10.9509], [2.3207, 2.7588, 11.4031], [0.7722, 0.8902, 12.4917], [6.9524, -2.8168, 13.0809], [5.3757, -5.7783, 14.969], [5.4086, 6.4368, 10.9177], [5.4334, 2.7175, 11.3678], [3.8743, 0.8668, 12.4764], [10.0605, -2.8719, 12.9211], [2.3482, 2.672, 14.9666], [9.9998, -1.4747, 15.118], [2.316, -2.0144, 10.9175], [8.4715, 2.7178, 11.3678], [6.9524, 0.7992, 12.5439], [6.9521, 5.5879, 12.9351], [5.3936, 2.7165, 15.0608], [6.9524, 7.0007, 15.1866], [5.4196, -2.0246, 10.9512], [5.4036, -5.693, 11.4021], [10.03, 0.8667, 12.4763], [3.8438, -2.8712, 12.9212], [8.5123, 2.7163, 15.0608], [3.9051, -1.4742, 15.1176], [2.32, 0.3921, 10.6943], [6.9518, -3.8401, 10.7089], [8.5247, -0.9942, 13.1674], [6.9508, -5.2165, 13.1789], [8.6077, -3.3999, 14.7134], [0.7716, 0.9058, 14.838], [5.4249, 0.3823, 10.6812], [3.8743, 4.5998, 10.6897], [11.5942, -0.9979, 13.1628], [3.9484, 3.2034, 13.1354], [5.4305, 5.1433, 14.7889], [3.88, 0.9026, 14.8272], [8.4793, 0.3822, 10.6814], [6.9523, 4.5913, 10.6914], [2.3095, -0.998, 13.1628], [6.9529, 3.2002, 13.1634], [8.4745, 5.1434, 14.7887], [6.9528, 0.9962, 14.886], [11.5838, 0.3919, 10.6939], [3.8506, -3.8514, 10.6896], [5.3804, -0.9941, 13.1673], [3.7778, -5.2479, 13.1353], [5.2969, -3.3991, 14.7137], [10.0255, 0.9022, 14.8275]]}}}, {"form": 2, "energy, eV": {"r²SCAN": 0.42, "PBEsol": 0.44, "RPBE": 0.4}, "in r²SCAN": {"parts": [{"part": "Si vacancy", "site's depth under the top": 0.0}], "other atoms far off any site, with that distance": [["Si", 1.63]]}}, {"form": 3, "energy, eV": {"r²SCAN": 0.79, "PBEsol": 0.77, "RPBE": 0.69}, "in r²SCAN": {"parts": [{"part": "Si vacancy", "site's depth under the top": 0.1}]}}], "hops, with energies likewise": [{"hop": 1, "from form": 1, "to form": 2, "moves": ["Si goes 1.61 Å, from Si's site to off the sites"], "saddle, eV": {"r²SCAN": 0.57, "PBEsol": 0.56, "RPBE": 0.51}, "r²SCAN Vineyard prefactor from form 1, THz": 6.5}, {"hop": 2, "from form": 3, "to form": 1, "moves": ["Si goes 4.49 Å, from Si's site to Si's site"], "saddle, eV": {"r²SCAN": 1.87, "PBEsol": 1.94, "RPBE": 1.73}}, {"hop": 3, "from form": 1, "to form": 3, "moves": ["Si goes 4.63 Å, from Si's site to Si's site"], "saddle, eV": {"r²SCAN": 2.74, "PBEsol": 2.88, "RPBE": 2.45}, "r²SCAN Vineyard prefactor from form 1, THz": 180.0}], "directions": {"along [010]": {"the hops in one period of r²SCAN's route, each in some orientation and sense": [1, 1], "limiting hop": {"r²SCAN": 1, "PBEsol": 1, "RPBE": 1}, "migration barrier, eV": {"r²SCAN": 0.57, "PBEsol": 0.56, "RPBE": 0.51, "spread": "0.05 eV, or 10% of their mean size"}, "activation energy, with its formation, eV": {"r²SCAN": 1.44, "PBEsol": 1.54, "RPBE": 1.27, "spread": "0.28 eV, or 19% of their mean size"}, "rates": {"r²SCAN unstable mode, i THz": 3.5, "r²SCAN Vineyard prefactor from form 1, in the fixed cell, THz": 6.5, "log10 of the passages over one such saddle each way, per second, over the number of defects in the lowest form": {"100 °C": {"r²SCAN": 5.2, "PBEsol": 5.3, "RPBE": 5.9, "spread": 0.7}, "300 °C": {"r²SCAN": 7.8, "PBEsol": 7.9, "RPBE": 8.3, "spread": 0.5}, "400 °C": {"r²SCAN": 8.6, "PBEsol": 8.6, "RPBE": 9.0, "spread": 0.4}}}, "log10 of the defect's own diffusion coefficient at 300 °C, in cm²/s": {"r²SCAN": -7.5, "PBEsol": -7.4, "RPBE": -7.0}, "log10 of δD, in cm³/s": {"100 °C": {"r²SCAN": -30.2, "PBEsol": -31.6, "RPBE": -27.9, "spread": 3.7}, "300 °C": {"r²SCAN": -23.4, "PBEsol": -24.3, "RPBE": -21.9, "spread": 2.4}, "400 °C": {"r²SCAN": -21.5, "PBEsol": -22.3, "RPBE": -20.2, "spread": 2.1}}, "limiting saddle, in r²SCAN": {"moving atoms": [{"element": "Si", "off the straight line": 0.09, "neighbours": {"Rh": "3 at 2.35"}, "Bader charge": 0.6}], "structure": {"elements, in order": "Si16Rh16Si23Rh24", "positions": [[2.3174, 1.625, 6.7464], [8.497, -2.0532, 7.2223], [6.9521, -3.9378, 8.2845], [0.7725, 0.8356, 8.7605], [5.4072, 1.625, 6.7464], [5.4072, 6.3983, 7.2223], [3.8623, 4.5137, 8.2845], [3.8623, 0.8356, 8.7605], [8.497, 1.625, 6.7464], [2.3174, -2.0532, 7.2223], [6.9521, 4.5137, 8.2845], [6.9521, 0.8356, 8.7605], [5.4072, -6.8265, 6.7464], [5.4072, -2.0532, 7.2223], [3.8623, -3.9378, 8.2845], [10.0419, 0.8356, 8.7605], [8.497, -4.4199, 6.5], [6.9521, -0.2093, 6.5174], [2.3174, 2.6698, 8.9894], [6.9521, -1.571, 9.0068], [5.4072, 4.0316, 6.5], [10.0419, -0.2093, 6.5174], [5.4072, 2.6698, 8.9894], [10.0419, -1.571, 9.0068], [8.497, 4.0316, 6.5], [0.7725, -0.2093, 6.5174], [8.497, 2.6698, 8.9894], [6.9521, 6.8805, 9.0068], [5.4072, -4.4199, 6.5], [3.8623, -0.2093, 6.5174], [5.4072, -5.7817, 8.9894], [3.8623, -1.571, 9.0068], [8.4971, -2.0394, 10.9387], [2.3184, 2.7585, 11.4134], [0.7621, 0.8795, 12.4943], [6.9268, -2.8309, 13.0361], [5.3842, -5.7718, 15.0107], [5.4015, 6.4381, 10.9405], [5.4269, 2.729, 11.3816], [3.8666, 0.8697, 12.4871], [10.0841, -2.8587, 13.0074], [2.3218, 2.6768, 14.9778], [9.1206, -1.1933, 15.4013], [2.3132, -2.0164, 10.9187], [8.4966, 2.7065, 11.3643], [6.955, 0.816, 12.5282], [6.9401, 5.5813, 12.9284], [5.4694, 2.6264, 14.9964], [6.8927, 6.9821, 15.1373], [5.4152, -2.0189, 10.9443], [5.4021, -5.7067, 11.3864], [10.0409, 0.8437, 12.4971], [3.8445, -2.8674, 12.9199], [8.5337, 2.7479, 15.0679], [3.9036, -1.4733, 15.1146], [2.3168, 0.391, 10.696], [6.9429, -3.8459, 10.7041], [8.5003, -0.9782, 13.137], [6.9204, -5.2224, 13.1725], [8.5396, -3.3646, 14.7168], [0.7611, 0.8992, 14.842], [5.4218, 0.3881, 10.6849], [3.8806, 4.6003, 10.7033], [11.5841, -1.0024, 13.1714], [3.922, 3.2015, 13.1585], [5.4881, 5.0462, 14.7461], [3.8675, 0.8986, 14.8401], [8.4888, 0.3795, 10.6659], [6.9512, 4.5945, 10.69], [2.3003, -1.0023, 13.1594], [7.0008, 3.19, 13.1449], [8.485, 5.1535, 14.7839], [7.1073, 0.9303, 14.8779], [11.5768, 0.3893, 10.6864], [3.8529, -3.8533, 10.6885], [5.3838, -0.9949, 13.1621], [3.8168, -5.2525, 13.1387], [5.3064, -3.391, 14.7197], [9.9943, 0.9141, 14.8598]]}}}, "across [010]": {"the hops in one period of r²SCAN's route, each in some orientation and sense": [3, 2], "limiting hop": {"r²SCAN": 3, "PBEsol": 3, "RPBE": 3}, "migration barrier, eV": {"r²SCAN": 2.74, "PBEsol": 2.88, "RPBE": 2.45, "spread": "0.43 eV, or 16% of their mean size"}, "activation energy, with its formation, eV": {"r²SCAN": 3.62, "PBEsol": 3.87, "RPBE": 3.21, "spread": "0.66 eV, or 18% of their mean size"}, "rates": {"r²SCAN unstable mode, i THz": 2.4, "r²SCAN Vineyard prefactor from form 1, in the fixed cell, THz": 180.0, "log10 of the passages over one such saddle each way, per second, over the number of defects in the lowest form": {"100 °C": {"r²SCAN": -22.7, "PBEsol": -24.6, "RPBE": -18.9, "spread": 5.7}, "300 °C": {"r²SCAN": -9.8, "PBEsol": -11.1, "RPBE": -7.3, "spread": 3.8}, "400 °C": {"r²SCAN": -6.3, "PBEsol": -7.3, "RPBE": -4.1, "spread": 3.2}}}, "log10 of the defect's own diffusion coefficient at 300 °C, in cm²/s": {"r²SCAN": -23.7, "PBEsol": -24.9, "RPBE": -21.2}, "log10 of δD, in cm³/s": {"100 °C": {"r²SCAN": -56.7, "PBEsol": -60.0, "RPBE": -51.1, "spread": 8.9}, "300 °C": {"r²SCAN": -39.6, "PBEsol": -41.8, "RPBE": -36.0, "spread": 5.8}, "400 °C": {"r²SCAN": -34.9, "PBEsol": -36.8, "RPBE": -31.8, "spread": 5.0}}, "limiting saddle, in r²SCAN": {"moving atoms": [{"element": "Si", "off the straight line": 1.39, "neighbours": {"Rh": "1 at 2.21, 1 at 2.23"}, "Bader charge": 0.94}], "structure": {"elements, in order": "Si16Rh16Si23Rh24", "positions": [[2.3174, 1.625, 6.7464], [8.497, -2.0532, 7.2223], [6.9521, -3.9378, 8.2845], [0.7725, 0.8356, 8.7605], [5.4072, 1.625, 6.7464], [5.4072, 6.3983, 7.2223], [3.8623, 4.5137, 8.2845], [3.8623, 0.8356, 8.7605], [8.497, 1.625, 6.7464], [2.3174, -2.0532, 7.2223], [6.9521, 4.5137, 8.2845], [6.9521, 0.8356, 8.7605], [5.4072, -6.8265, 6.7464], [5.4072, -2.0532, 7.2223], [3.8623, -3.9378, 8.2845], [10.0419, 0.8356, 8.7605], [8.497, -4.4199, 6.5], [6.9521, -0.2093, 6.5174], [2.3174, 2.6698, 8.9894], [6.9521, -1.571, 9.0068], [5.4072, 4.0316, 6.5], [10.0419, -0.2093, 6.5174], [5.4072, 2.6698, 8.9894], [10.0419, -1.571, 9.0068], [8.497, 4.0316, 6.5], [0.7725, -0.2093, 6.5174], [8.497, 2.6698, 8.9894], [6.9521, 6.8805, 9.0068], [5.4072, -4.4199, 6.5], [3.8623, -0.2093, 6.5174], [5.4072, -5.7817, 8.9894], [3.8623, -1.571, 9.0068], [8.4845, -2.0314, 10.9449], [2.2913, 2.7691, 11.4106], [0.7389, 0.8856, 12.5093], [6.9404, -2.8318, 13.0182], [6.9759, -2.9116, 16.405], [5.4126, 6.4239, 10.9104], [5.4195, 2.7255, 11.3752], [3.8621, 0.8657, 12.4724], [10.0794, -2.8692, 12.899], [2.2672, 2.6244, 14.9535], [9.9867, -1.4777, 15.1294], [2.3149, -2.0141, 10.9139], [8.5138, 2.7419, 11.4064], [6.955, 0.8048, 12.5313], [6.9459, 5.5707, 12.9371], [5.3763, 2.7146, 15.0585], [6.9433, 6.9635, 15.1749], [5.4099, -2.0197, 10.9429], [5.414, -5.6967, 11.4178], [10.0723, 0.875, 12.4945], [3.8178, -2.8786, 12.9042], [8.5854, 2.6798, 14.9921], [3.8824, -1.4493, 15.1329], [2.3019, 0.3967, 10.7006], [6.9297, -3.8368, 10.6901], [8.5116, -1.052, 13.1713], [6.9689, -5.2385, 13.1638], [8.5009, -3.4066, 14.8567], [0.7779, 0.819, 14.803], [5.4231, 0.3857, 10.6806], [3.8679, 4.5878, 10.6773], [11.5991, -1.0283, 13.1557], [3.9028, 3.2093, 13.1425], [5.377, 5.1212, 14.7855], [3.8725, 0.9078, 14.8269], [8.4983, 0.3878, 10.7082], [6.9626, 4.5824, 10.688], [2.3212, -1.0156, 13.1493], [6.9372, 3.1934, 13.1613], [8.4949, 5.1339, 14.7599], [6.9492, 0.9968, 14.8627], [11.5818, 0.3822, 10.6885], [3.862, -3.8531, 10.6768], [5.3637, -1.0085, 13.1579], [3.8412, -5.2411, 13.1556], [5.4199, -3.227, 14.8649], [10.0274, 0.8361, 14.7827]]}}}}, "for reference, copper's vacancy on (111), calculated alike": {"migration barrier, eV": {"r²SCAN": 0.74, "RPBE": 0.63}, "activation energy, with its formation, eV": {"r²SCAN": 1.61, "PBEsol": 1.68, "RPBE": 1.35}}, "doubts": ["Some of these results are doubtful; see the notes after them."], "notes_on_the_results": {"doubts": ["The potential's search left paths untried or unsettled that might be lower across [010].", "The search found other magnetic states, lower by up to 0.02 eV in r²SCAN. Their energies are used, but their structures weren't relaxed again. r²SCAN tends to overstate metals' magnetism."]}, "run_times": ["r²SCAN relaxation of the crystal, and its stresses in each functional, in the DFT code (8 atoms): 112 s on 16 vCPUs (AMD EPYC).", "r²SCAN relaxation of the clean face in the DFT code (20 atoms): 8 s on 16 vCPUs (AMD EPYC 9R45).", "r²SCAN relaxation (80 atoms): 21 s on 16 vCPUs (AMD EPYC).", "r²SCAN single point, with a search for lower electronic states, in the DFT code (80 atoms): 643 s on 16 vCPUs (AMD EPYC).", "PBEsol single point, with a search for lower electronic states, in the DFT code (80 atoms): 205 s on 16 vCPUs (AMD EPYC 9755).", "RPBE single point, with a search for lower electronic states, in the DFT code (80 atoms): 154 s on 16 vCPUs (Intel Xeon 6975P-C).", "r²SCAN vibrations in the DFT code (80 atoms): 3,621 s on 16 vCPUs (Intel Xeon).", "search for forms and paths on a learned potential, 2 runs (79 atoms): 282 to 529 s each on 16 vCPUs (AMD EPYC, Intel Xeon).", "r²SCAN single points on proposed structures in the DFT code, 2 runs (79 atoms): 216 to 259 s each on 16 vCPUs (AMD EPYC, Intel Xeon).", "r²SCAN relaxation, 3 runs (79 atoms): 9 to 12 s each on one H100.", "r²SCAN climbing-image elastic band in the DFT code, 3 runs (79 atoms): 22 to 44 s each on one H100.", "r²SCAN single point, with a search for lower electronic states, in the DFT code, 6 runs (79 atoms): 34 to 56 s each on one H100.", "PBEsol single point, with a search for lower electronic states, in the DFT code, 6 runs (79 atoms): 14 to 20 s each on one H100.", "RPBE single point, with a search for lower electronic states, in the DFT code, 6 runs (79 atoms): 15 to 19 s each on one H100.", "r²SCAN vibrations, for some of the atoms, in the DFT code, 8 runs (79 atoms): 102 to 149 s each on one H100.", "r²SCAN single points on proposed structures in the DFT code (79 atoms): 13 s on one H100."]}